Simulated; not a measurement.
{"formula": "LiSn(NH2)3", "space_group": "P2_1/c", "property": "large polarons", "method": {"name": "r²SCAN+rVV10, by Fröhlich's model and Feynman's solution of it, from the band masses, the Born charges and the vibrations at Γ, with the response to a field in r²SCAN", "program": "dft", "known_error": "In our tests on six simple semiconductors and halides, the electrons' coupling lay within 20% of the value that follows from measurements in five (listed by Devreese, arXiv:cond-mat/0004497) and was half of it in CuCl (whose measured phonon we took from memory), and holes, edges of d or f bands and compounds of Pb, Bi or Po weren't tested."}, "notes": ["Spin–orbit coupling is left out. Where an edge is made of the levels of Sn, other than s levels, it can change that carrier's mass severalfold, and the other values change with the mass.", "Masses are in electron masses, at the polar phonons' energy from each band edge, and α is the Fröhlich coupling. The model leaves out short-range forces, which can trap a carrier whatever its α.", "Here k is in the reciprocal vectors of the cell that is given.", "The remaining notes are on the crystal's structure and ground state.", "The gap in r²SCAN+rVV10 is typically 20 to 30% too narrow, by our tests."], "structure": {"cell": {"a": 7.978, "b": 7.034, "c": 11.637, "beta": 134.88}, "sites": [["Li", "4e", 0.122, 0.012, 0.4703], ["Sn", "4e", 0.2041, 0.6451, 0.7275], ["N", "4e", 0.1617, 0.2226, 0.9267], ["N", "4e", 0.2511, 0.6978, 0.9307], ["N", "4e", 0.2537, 0.5589, 0.1974], ["H", "4e", 0.1969, 0.6679, 0.4245], ["H", "4e", 0.2078, 0.2171, 0.8647], ["H", "4e", 0.2753, 0.1362, 0.0245], ["H", "4e", 0.2891, 0.0191, 0.7863], ["H", "4e", 0.4072, 0.5486, 0.2256], ["H", "4e", 0.4267, 0.6944, 1.0355]], "relaxed_in": "r²SCAN+rVV10", "starting_structure": "a calculated one from the Materials Project"}, "values": {"electron_frohlich_coupling": 1.51, "electron_polaron_binding_meV": 94, "electron_polaron_mass_m_e": 1.2, "hole_frohlich_coupling": null, "hole_polaron_binding_meV": null, "hole_polaron_mass_m_e": null, "mean_longitudinal_polar_phonon_meV": 61}, "ground_state": {"method": "r²SCAN+rVV10", "program": "dft", "energy_above_hull_meV_per_atom": 0, "magnetic_order": "none"}, "notes_on_the_results": {"notes": ["ε∞ is 3.32 and ε₀ is 4.81, and 1/ε∞ − 1/ε₀, as a mean over directions, is 0.0935. The longitudinal polar modes that screen most lie between 29 and 94 meV. One mean stands for them only roughly.", "Electrons, at Γ: the conductivity mass is 0.86, and α uses ⟨√m⟩² = 1.1. Summed over the polar modes, α is 1.51, and with a mean phonon of 61 meV the length √(ħ/2mω) is 7.5 Å. The polaron is bound by 94.3 meV, and its mass is 1.2. With the band's anisotropy, the coupling adds to the polaron's mass, to first order, as α = 1.88 would in a round band. By direction and band, the masses run from about 0.42 to 2.7 or more, so one mass stands for them only roughly.", "Holes, at a point near k = (0.06, 0.33, −0.16): the conductivity mass is 3.2, and α uses ⟨√m⟩² = 5.1. Summed over the polar modes, α is 3.30, and with a mean phonon of 61 meV the length √(ħ/2mω) is 3.5 Å. The polaron is bound by 211 meV, and its mass is 8.3. With the band's anisotropy, the coupling adds to the polaron's mass, to first order, as α = 4.34 would in a round band. By direction and band, the masses run from about 1.9 to 42 or more, so one mass stands for them only roughly. So heavy a carrier, with so short a length, may really be a small polaron, which this model doesn't describe. The band is no ellipsoid, and by a rough estimate its warping could change the polaron's mass by over a fifth. None of these numbers for the holes counts as a value, since in some directions their band turns back short of the energy at which its mass is fitted, so that the fitted masses jump from one direction to the next.", "Each band within 0.12 eV of an edge is calculated out to 0.4 Å⁻¹ from it, and interpolated smoothly between the calculated directions. The conductivity mass is from the carriers' mean squared speed in those bands, by Boltzmann's weights. Their kT is set to two fifths of the phonons' energy, so that a parabolic band's current would be carried at that energy.", "For the coupling and the range of masses, a band is taken as a parabola in each direction, which understates α and the polaron's mass where it flattens further out. Where it doesn't reach the phonons' energy, the parabola is fitted where it comes nearest to that, and is rough. In the coupling, a split-off band counts by its Boltzmann factor at 300 K, or is left out if it's over 0.04 eV away and flat in some direction. A polaron's mass is the conductivity mass times the factor that Feynman's whole solution gives for the ellipsoid that best fits its band."]}, "run_times": {"this_property": ["r²SCAN+rVV10 finite-difference Γ-point phonons with their ground state (44 atoms, 24 k-points): 5.4 min on 16 vCPUs (AMD EPYC).", "r²SCAN DFPT permittivity and Born charges with their ground state (44 atoms, 24 k-points, further k-points of its own for the field's response): 32 s on 16 vCPUs (AMD EPYC).", "r²SCAN+rVV10 single point with band energies, 5 runs (44 atoms, 24 k-points): from 6 s (bands at 1 k-point) to 43 s (bands at 393 k-points) on 16 vCPUs, summing to 91 s.", "Together these used 2.0 vCPU-hours."]}}